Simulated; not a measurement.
{"formula": "Sr2ScO4", "space_group": "I4/mmm", "property": "relaxed structure and formation energy", "method": {"name": "r²SCAN", "program": "dft", "known_error": "On oxides and halides in our tests, it missed measured formation enthalpies by 0.07 eV per atom and volumes by 1% on average. Its competing phases and elements may have used one too. Put on one zero, their energies agreed within 0.13 meV per atom in nine of ten, but about one magnetic run in fifty ended in another state."}, "notes": ["A learned potential took the relaxation's first steps, and DFT finished it. No distortion of lower symmetry was looked for, except any that an order of spins or orbitals brings, so the crystal may be unstable against one.", "The hull is built from a list of measured and predicted phases of these elements, in the same method. Most of those were relaxed by a learned potential and then loosely by DFT, which in a few left the potential's cell as it was.", "In our tests the cohesive energies of 22 transition metals missed by 0.4 eV per atom on average, and a compound carries its elements' errors in proportion.", "The states at the Fermi level are averaged over about 0.1 eV.", "A label such as O1 counts that element's sites, in the structure's order.", "The formation energy is relative to fcc Sr (ferromagnetic in r²SCAN, unlike the real metal; the moments lower that metal by about 8 meV per Sr atom), hcp Sc (ferromagnetic in r²SCAN, unlike the real metal; the moments lower that metal by about 40 meV per Sc atom) and O₂ molecules.", "Our list of phases has no other structure of this formula, so none was compared.", "r²SCAN can give a metal moments that are too large, or that the real one lacks, and can choose the wrong order."], "caution": "Some of these results are doubtful; see the notes after them.", "values": {"formation_energy_eV_per_atom": -3.012, "energy_above_hull_meV_per_atom": 111, "cohesive_energy_eV_per_atom": 5.72, "band_gap_eV": 0.0, "states_at_fermi_level_per_eV_per_atom": 0.59, "unenhanced_sommerfeld_coefficient_mJ_per_K2_per_mol_of_atoms": 1.38, "density_g_per_cm3": 4.49, "volume_Å3_per_atom": 15.02, "magnetic_order": "ferromagnetic", "kind_of_order_is_decided_in_this_method": true, "net_moment_μB_per_formula_unit": 1.0, "dimensions_of_bonding": 3, "is_polar": false, "nearest_neighbours_Å": {"Sc–O": 2.04, "Sr–O": 2.43}, "neighbours": {"Sr": "9 O (1 at 2.43, 4 at 2.70 and 4 at 2.91 Å)", "Sc": "6 O (4 at 2.04 and 2 at 2.11 Å) [ScO₆ octahedron]", "O1": "2 Sc at 2.04 Å (180° apart) and 4 Sr at 2.70 Å", "O2": "1 Sc at 2.11 Å and 5 Sr (1 at 2.43 and 4 at 2.91 Å)"}, "shortest_distances_of_other_pairs_Å": {"Sr–Sc": 3.39, "Sr–Sr": 3.54}, "lowest_mixture_of_other_formulas": [{"formula": "SrSc2O4", "space_group": "Pnma", "share_of_atoms": 0.5, "formation_energy_eV_per_atom": -3.647, "structure_is_from": "the Materials Project"}, {"formula": "SrO", "space_group": "Fm-3m", "share_of_atoms": 0.286, "formation_energy_eV_per_atom": -2.976, "structure_is_from": "the Materials Project"}, {"formula": "SrO2", "space_group": "C2/c", "share_of_atoms": 0.214, "formation_energy_eV_per_atom": -2.097, "structure_is_from": "OQMD"}], "energy_above_that_mixture_meV_per_atom": 111}, "structure": {"cell": {"a": 4.085, "c": 12.607}, "sites": [["Sr", "4e", 0, 0, 0.3598], ["Sc", "2a", 0, 0, 0], ["O", "4c", 0, 0.5, 0], ["O", "4e", 0, 0, 0.1673]], "relaxed_in": "r²SCAN", "before_relaxation": {"source": "a calculated one from the Alexandria database", "space_group": "I4/mmm", "cell": {"a": 4.116, "c": 12.73}, "sites": [["Sr", "4e", 0, 0, 0.3591], ["Sc", "2a", 0, 0, 0], ["O", "4c", 0, 0.5, 0], ["O", "4e", 0, 0, 0.1675]]}}, "notes_on_the_results": {"notes": ["Through its 9 O, Sr shares faces with 5 Sr and 4 Sc, edges with 4 Sr, and corners with 8 Sr and 1 Sc. Through its 6 O, Sc shares faces with 8 Sr, and corners with 2 Sr and 4 Sc (Sc–O–Sc 180°).", "The SrO₂ in the mixture lies 9 meV per atom below a measured form, which is in space group I4/mmm (COD 1010114).", "The crystal's carriers and moments are those of holes in its anions' p bands. A functional without exact exchange spreads such holes too far, and so can a hybrid on the same symmetric structure. A real crystal would probably trap them, on single anions or in bonds between two, and not be a magnetic metal."]}, "run_times": {"relaxation_and_ground_state": ["The learned potential PET-MAD, first guess at the structure, which DFT may not use (7 atoms): 10 s on 4 vCPUs (Intel Xeon).", "r²SCAN single point, 10 runs: from 6 s (7 atoms, 243 k-points, light settings) to 22 s (14 atoms, 128 k-points, spin-polarised, light settings) on 4 vCPUs (AMD EPYC), summing to 1.9 min.", "r²SCAN single point, 2 runs (14 atoms, 400 k-points, spin-polarised): 13 to 15 s each on 16 vCPUs (AMD EPYC).", "r²SCAN relaxation, 3 runs (400 k-points, spin-polarised, 5 steps): from 7 s (7 atoms) to 17 s (14 atoms) on 16 vCPUs (AMD EPYC), summing to 39 s.", "r²SCAN single point, 3 runs (spin-polarised, light settings): from 26 s (7 atoms, 243 k-points) to 46 s (14 atoms, 128 k-points) on 4 vCPUs (AMD EPYC), summing to 1.8 min.", "r²SCAN single point, 2 runs (14 atoms, 128 k-points, spin-polarised, light settings): 12 to 15 s each on 16 vCPUs (AMD EPYC).", "r²SCAN single point with band energies (7 atoms, 800 k-points, bands at 184 k-points, spin-polarised): 12 s on 16 vCPUs (AMD EPYC).", "r²SCAN single point with band energies (7 atoms, 800 k-points, bands at 14 k-points, spin-polarised): 15 s on 4 vCPUs (AMD EPYC).", "Together these used 45 vCPU-minutes."]}}